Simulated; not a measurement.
{"formula": "Cs3As", "space_group": "P6_3cm", "property": "the band gap as a Kohn–Sham gap plus an explicit derivative discontinuity", "method": {"name": "the GLLB-SC potential, starting from the crystal as relaxed in r²SCAN+rVV10", "program": "GPAW 26.7.0", "in_general": "Kuisma and colleagues' potential (2010) models exact exchange, and jumps when an electron is added. It runs self-consistently on the ground state's structure, in any antiferromagnetic order, without spin–orbit coupling. Against measured gaps (Tran and Blaha's list, 2017), at measured cells, ours err by 0.35 eV without bias for 29 common s–p semiconductors. They average 0.8 eV too high for 19 wide-gap insulators, and 0.9 too low for four copper(I) compounds. GPAW gives the levels and the discontinuity, and our own scripts find the band edges. Any check in JDFTx uses pseudopotentials from an atomic solver of our own, since it can't read GPAW's files."}, "structure": {"cell": {"a": 10.652, "c": 11.097}, "sites": [["Cs", "2a", 0, 0, 0], ["Cs", "4b", "1/3", "2/3", 0.1554], ["Cs", "6c", 0.29, 0, 0.2556], ["Cs", "6c", 0.3705, 0, 0.926], ["As", "6c", 0.3271, 0, 0.5894]], "relaxed_in": "r²SCAN+rVV10", "starting_structure": "a measured one from the Crystallography Open Database"}, "values": {"band_gap_in_GLLB-SC_in_eV": null, "excess_of_the_least_direct_gap_over_the_band_gap_in_GLLB-SC_in_eV": null}, "notes_on_the_results": {"notes": ["Band gap in GLLB-SC, by GPAW, on the structure that r²SCAN+rVV10 gave: not settled, since the electrons did not reach self-consistency."]}, "run_times": {"this_calculation": ["GPAW, GLLB-SC ground state and band-edge search, with its SCF unconverged (24 atoms, 3×3×3 k-mesh): 78 min on 16 vCPUs (AMD EPYC)."]}}